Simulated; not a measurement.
{"material": "Fm-3m Co₂FeAl(110) on Fd-3m PrPt₂(110)", "family": "joints between two conductors", "design": {"substrate": "PrPt2", "film": "Co2FeAl", "fit": 1}, "method": "One abrupt interface between two stoichiometric slabs in vacuum, at 0 K, with the film strained to the substrate. Indices are on the axes of each space group's standard setting. Each crystal was relaxed beforehand in r²SCAN+rVV10 in VASP. The learned potential PET-MAD ranked its faces and endings, and with D3 chose the arrangement, and but for magnetic metals and some other magnets set the film's thinning and inner displacements and each slab's far face, which DFT holds as they are. r²SCAN+rVV10 in our DFT code (PAW, 480 eV, dipole correction) relaxed up to 6 Å on each side of the interface, and the same atoms of each slab alone, for up to three pairs of endings. The values are those of the pair with the highest work of separation less the cost of its two cuts, which is the potential's less what the bare slabs gain in DFT.", "check_against_measurements": {"summary": "The works were compared with published values for 30 pairs. The 6 pairs of solid elements, whose values rest on estimated surface energies, were 0.27 J/m² off (root mean square), but the 24 of a metal on a carbide, nitride or boride, mostly measured as liquid drops and then raised by 28% (the median by which the solid metals' calculated surface energies exceed their liquids' measured surface tensions), were 1.3 J/m² too high on average, and their differences hardly beat predicting none (1.15 against 1.26 J/m²). The work functions of 41 faces, nearly all of elements, were 0.31 eV off, and 0.11 eV too low on average. Works between other compounds, and the distance, are unchecked. About a fifth of the library was added after this comparison: most of its magnets, ordered alloys and semimetals, every crystal of over 24 atoms, and those with Pr, Nd or a noble gas.", "properties": {"work of separation": {"bar": "missed, with an error in a change of 1.18 J/m², against a bar of 0.45 and 1.44 for predicting no change", "least_change_taken_as_resolved": "1.45 J/m²"}, "contact potential": {"bar": "missed, with an error in a change of 0.41 eV, against a bar of 0.30 and 0.82 for predicting no change", "least_change_taken_as_resolved": "0.45 eV"}}}, "warnings": ["The 4f electrons of Pr are held in the core, as for a trivalent atom, by pslibrary's PAW files with an added f projector that was set by agreement with VASP.", "Nothing tests how far the two crystals would react in time, or whether this interface could be grown. Other faces, endings or oxygen contents can give very different values."], "caution": "Some of these results are doubtful; see the notes after them.", "substrate": {"formula": "PrPt2", "space_group": "Fd-3m", "lattice_lengths_A": [7.769, 7.769, 7.769], "face": "(110)", "cells_in_the_ending": 1, "outer_planes_before_relaxing": "Pt₂, Pr₂Pt₂ at 1.4 Å, Pt₂ at 2.7 Å", "on_the_relaxed_bare_face": "each element's outermost atom lies at a depth of 0.0 Å for Pr and 0.3 Å for Pt", "bare_work_function_eV": 3.54}, "film": {"formula": "Co2FeAl", "space_group": "Fm-3m", "lattice_lengths_A": [5.644, 5.644, 5.644], "face": "(110)", "cells_in_the_ending": 1, "outer_planes_before_relaxing": "Co₂FeAl, Co₂FeAl at 2.0 Å", "on_the_relaxed_bare_face": "each element's outermost atom lies at a depth of 0.0 Å for Al, 0.1 Å for Co and 0.2 Å for Fe", "note": "The lattice lengths are the unstrained crystal's, and the bare levels the strained film's.", "bare_work_function_eV": 4.87}, "fit": "2 cells of Co₂FeAl(110) on 1 of PrPt₂(110), with [001] along [1-10], in 42.7 Å² and 78 atoms; the film is strained by −2.7% and −2.7% in the plane and +2.9% along its normal", "values": {"work_of_separation_J_per_m2": 3.46, "shortest_distance_across_A": 2.46, "contact_potential_eV": 1.32}, "standard_errors": {}, "definitions": {"work_of_separation_J_per_m2": "The energy to part the interface into two relaxed slabs, with the film still strained.", "shortest_distance_across_A": "The shortest distance between an atom of the substrate and one of the film.", "contact_potential_eV": "The film's work function less the substrate's, on the bare faces that join."}, "search": ["the learned potential PET-MAD, with D3's dispersion, relaxed 30 placings of 3 pairs of endings, and has a work of separation of 3.34 J/m² for this one", "PrPt₂ ends, before relaxing and in one cell of its face, in Pt₂, Pr₂Pt₂ at 1.4 Å, Pt₂ at 2.7 Å", "Co₂FeAl ends, before relaxing and in one cell of its face, in Co₂FeAl, Co₂FeAl at 2.0 Å", "the potential has no spin, and was given La in place of Pr, Ni in place of Co and Cr in place of Fe", "in the search, ferromagnetic Co₂FeAl kept its bulk's structure throughout"], "other_endings": ["in the same DFT with PrPt₂ ending in Pt, Pr₂Pt₂ at 1.4 Å, Pt₂ at 2.7 Å (the cut goes through a plane of Pt₂, and leaves it partly filled, with Pt), which ranks 0.57 J/m² behind: contact potential +0.93 eV and work of separation 2.85 J/m², with a bare work function of 3.94 eV for PrPt₂ and Co–Pt nearest across (its joined cell's furthest atom, of Pt, moved 0.64 Å)", "in the same DFT with PrPt₂ ending in Pr₂Pt₂, Pt₂ at 1.4 Å, Pr₂Pt₂ at 2.7 Å, which ranks 0.72 J/m² behind: contact potential +1.87 eV and work of separation 2.79 J/m², with a bare work function of 2.99 eV for PrPt₂ and Al–Pt nearest across (its joined cell's furthest atom, of Pr, moved 0.27 Å)"], "bonding": "shortest distance across 2.46 Å (Al–Pt, the film's atom first); contacts within 1.17 times their covalent radii and 0.7 Å of both atoms' shortest: Al–Pt 4.7 per nm² at 2.46 Å, Fe–Pt 4.7 per nm² at 2.50 Å, Co–Pt 9.4 per nm² at 2.66–2.76 Å, Co–Pr 4.7 per nm² at 3.05–3.06 Å", "structure": {"cell_A": [[5.493, 0.0, 0.0], [0.0, 7.769, 0.0], [0.0, 0.0, 38.4]], "symbols": "Pr Pr Pt Pt Pt Pt Pr Pr Pt Pt Pt Pt Pr Pr Pt Pt Pt Pt Pr Pr Pt Pt Pt Pt Pr Pr Pt Pt Pt Pt Co Co Fe Al Co Co Fe Al Co Co Fe Al Co Co Fe Al Co Co Fe Al Co Co Fe Al Co Co Fe Al Co Co Fe Al Co Co Fe Al Co Co Fe Al Co Co Fe Al Co Co Fe Al", "substrate_atoms": 30, "positions_from_the_learned_potential_A": [[0.0, 6.05, 6.83], [2.74, 3.68, 6.84], [4.13, 0.97, 7.36], [1.38, 0.97, 7.36], [2.75, 6.51, 8.01], [5.49, 3.21, 8.01], [2.75, 2.01, 9.81], [0.01, 7.7, 9.81], [1.38, 4.85, 9.67], [4.13, 4.86, 9.67], [0.0, 2.94, 11.09], [2.75, 6.77, 11.1], [0.0, 5.83, 12.49], [2.75, 3.88, 12.49], [4.12, 0.97, 12.49], [1.37, 0.97, 12.49], [2.75, 6.8, 13.86], [0.0, 2.91, 13.86], [2.75, 2.01, 15.3], [5.49, 7.7, 15.3], [1.37, 4.86, 15.23], [4.12, 4.85, 15.24], [0.01, 3.0, 16.61], [2.75, 6.7, 16.62], [5.48, 5.98, 18.38], [2.76, 3.75, 18.37], [4.13, 0.97, 17.86], [1.38, 0.98, 17.84], [2.71, 6.86, 19.29], [0.03, 2.86, 19.29], [5.49, 6.78, 31.57], [2.74, 6.78, 31.57], [4.11, 0.95, 31.57], [1.37, 0.95, 31.57], [2.74, 0.95, 29.52], [5.49, 0.95, 29.52], [1.37, 6.78, 29.52], [4.11, 6.78, 29.52], [5.49, 6.78, 27.46], [2.74, 6.78, 27.46], [4.11, 0.95, 27.46], [1.37, 0.95, 27.46], [2.74, 0.95, 25.41], [5.49, 0.95, 25.41], [1.37, 6.78, 25.41], [4.11, 6.78, 25.41], [5.49, 6.78, 23.36], [2.74, 6.78, 23.36], [4.11, 0.95, 23.36], [1.37, 0.95, 23.36], [2.74, 0.95, 21.3], [5.49, 0.95, 21.3], [1.37, 6.78, 21.3], [4.11, 6.78, 21.3], [5.49, 2.89, 31.57], [2.74, 2.89, 31.57], [4.11, 4.84, 31.57], [1.37, 4.84, 31.57], [2.74, 4.84, 29.52], [5.49, 4.84, 29.52], [1.37, 2.89, 29.52], [4.11, 2.89, 29.52], [5.49, 2.89, 27.46], [2.74, 2.89, 27.46], [4.11, 4.84, 27.46], [1.37, 4.84, 27.46], [2.74, 4.84, 25.41], [5.49, 4.84, 25.41], [1.37, 2.89, 25.41], [4.11, 2.89, 25.41], [5.49, 2.89, 23.36], [2.74, 2.89, 23.36], [4.11, 4.84, 23.36], [1.37, 4.84, 23.36], [2.74, 4.84, 21.3], [5.49, 4.84, 21.3], [1.37, 2.89, 21.3], [4.11, 2.89, 21.3]], "relaxed_positions_A": [[0.0, 6.05, 6.83], [2.74, 3.68, 6.84], [4.13, 0.97, 7.36], [1.38, 0.97, 7.36], [2.75, 6.51, 8.01], [5.49, 3.21, 8.01], [2.75, 2.01, 9.81], [0.01, 7.7, 9.81], [1.38, 4.85, 9.67], [4.13, 4.86, 9.67], [0.0, 2.94, 11.09], [2.75, 6.77, 11.1], [0.0, 5.83, 12.49], [2.75, 3.88, 12.49], [4.12, 0.97, 12.49], [1.37, 0.97, 12.49], [2.75, 6.8, 13.86], [0.0, 2.91, 13.86], [2.75, 2.0, 15.29], [5.49, 7.71, 15.29], [1.37, 4.86, 15.2], [4.12, 4.85, 15.19], [-0.01, 2.99, 16.57], [2.75, 6.72, 16.57], [5.5, 5.94, 18.32], [2.74, 3.77, 18.32], [4.12, 0.97, 17.83], [1.37, 0.97, 17.84], [2.75, 6.83, 19.22], [-0.0, 2.88, 19.22], [5.49, 6.79, 31.37], [2.74, 6.79, 31.37], [4.12, 0.96, 31.37], [1.37, 0.96, 31.37], [2.74, 0.96, 29.31], [5.49, 0.96, 29.31], [1.37, 6.79, 29.31], [4.12, 6.79, 29.31], [5.49, 6.79, 27.26], [2.74, 6.79, 27.26], [4.12, 0.96, 27.26], [1.37, 0.96, 27.26], [2.74, 0.96, 25.22], [5.49, 0.96, 25.22], [1.37, 6.79, 25.25], [4.11, 6.79, 25.25], [5.48, 6.79, 23.23], [2.75, 6.8, 23.22], [4.12, 0.96, 23.16], [1.37, 0.96, 23.18], [2.72, 0.93, 21.11], [5.51, 1.0, 21.1], [1.33, 6.78, 21.28], [4.17, 6.76, 21.23], [5.49, 2.9, 31.37], [2.74, 2.9, 31.37], [4.12, 4.85, 31.37], [1.37, 4.85, 31.37], [2.74, 4.85, 29.31], [5.49, 4.85, 29.31], [1.37, 2.9, 29.31], [4.12, 2.9, 29.31], [5.49, 2.9, 27.26], [2.74, 2.9, 27.26], [4.12, 4.85, 27.26], [1.37, 4.85, 27.26], [2.74, 4.85, 25.23], [5.49, 4.85, 25.23], [1.37, 2.9, 25.25], [4.12, 2.9, 25.25], [5.48, 2.9, 23.22], [2.75, 2.91, 23.23], [4.12, 4.85, 23.19], [1.37, 4.85, 23.22], [2.7, 4.87, 21.16], [5.54, 4.82, 21.17], [1.41, 2.91, 21.28], [4.07, 2.93, 21.22]], "largest_force_eV_per_A": 0.065}, "notes_on_the_results": {"warnings": ["Alone, the slab of PrPt₂ has rearranged, moving an atom of Pr by 1.6 Å. Its bare levels are that slab's, and the work is measured against it."]}, "run_times": ["structure search with the learned potential PET-MAD and D3 (78 atoms): 232 s on 16 vCPUs (AMD EPYC).", "r²SCAN+rVV10 relaxation of a slab in our DFT code, 7 runs (30 to 78 atoms): 39 to 1,002 s each on 16 vCPUs (AMD EPYC, Intel Xeon).", "r²SCAN+rVV10 single point of a slab in our DFT code, 7 runs (30 to 78 atoms): 30 to 615 s each on 16 vCPUs (AMD EPYC, Intel Xeon)."]}